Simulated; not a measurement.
{"formula": "RbHgF4", "space_group": "C2/c", "property": "band gap", "method": {"name": "HSE06, without phonons or spin–orbit coupling, but for the values that name the coupling", "program": "dft", "known_error": "We have no test on such magnets, and in our tests on 44 magnetic insulators of 3d metals HSE06 missed the measured gap by 0.7 eV on average."}, "notes": ["Whether the gap is direct is judged in the zone of the magnetic cell, which is twice as large as the crystal's primitive cell and folds its bands.", "That is with the moments along c, and is only an estimate, since a magnet's band edges may be other states in the two methods.", "The remaining notes are on the crystal's structure and ground state.", "r²SCAN can choose the wrong magnetic order, or give one to a crystal that really has none."], "caution": "The crystal's structure or ground state is in some doubt; see the notes after the results.", "values": {"band_gap_eV": 2.31, "gap_type": "indirect, but nearly direct", "least_direct_gap_eV": 2.32, "band_gap_with_spin_orbit_eV": 2.28, "sizes_of_the_largest_moments_within_atomic_spheres_μB": {"Hg": 0.35, "F": 0.18}}, "structure": {"cell": {"a": 8.021, "b": 11.026, "c": 6.202, "beta": 127.47}, "sites": [["Rb", "4e", 0, 0.1265, 0.25], ["Hg", "4e", 0, 0.6136, 0.25], ["F", "8f", 0.1721, 0.2579, 0.7256], ["F", "8f", 0.1904, 0.486, 0.2533]], "relaxed_in": "r²SCAN", "starting_structure": "a calculated one from the Alexandria database"}, "ground_state": {"method": "r²SCAN", "program": "dft", "energy_above_hull_meV_per_atom": 8, "band_gap_eV": 1.0, "band_gap_with_spin_orbit_eV": 0.97, "magnetic_order": "antiferromagnetic"}, "notes_on_the_results": {"notes": ["The gap with spin–orbit coupling is HSE06's, less the 0.03 eV that the coupling takes from the gap in r²SCAN on this structure.", "The remaining notes are on the crystal's structure and ground state.", "The crystal lies 8 meV per atom above another structure of this formula, one from Alexandria in space group C2/c too but with its atoms arranged differently."]}, "run_times": {"this_property": ["HSE06 single point with band energies (24 atoms, 18 k-points, bands at 7 k-points, spin-polarised): 84 s on 16 vCPUs (Intel Xeon)."]}}